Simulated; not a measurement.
{"formula": "VCr2Ir3", "space_group": "Cmmm", "property": "relaxed structure and formation energy", "method": {"name": "r²SCAN", "program": "dft", "known_error": "On magnetic metals in our tests, it missed measured formation enthalpies by 0.08 eV per atom and volumes by 2% on average. Its competing phases and elements may have used any of our builds. Put on one zero, their energies agreed within 0.13 meV per atom in nine of ten, but about one magnetic run in fifty ended in another state."}, "notes": ["A learned potential took the relaxation's first steps, and DFT finished it. No distortion of lower symmetry was looked for, except any that an order of spins or orbitals brings, so the crystal may be unstable against one.", "The values with spin–orbit coupling rest on a further run, with no atom moved and the spins started along c. All the others leave it out.", "The hull is built from a list of measured and predicted phases of these elements, in the same method. Most of those were relaxed by a learned potential and then loosely by DFT, which in a few left the potential's cell as it was.", "In our tests the cohesive energies of 22 transition metals missed by 0.4 eV per atom on average, and a compound carries its elements' errors in proportion.", "The states at the Fermi level are averaged over about 0.1 eV.", "A label such as Ir1 counts that element's sites, in the structure's order.", "The formation energy is relative to bcc V, antiferromagnetic bcc Cr and fcc Ir.", "Our list of phases has no other structure of this formula, so none was compared.", "r²SCAN puts the magnetic metals Cr, Fe and Co too low in energy beside many of their compounds, so one that has been made can seem unstable, most of all where that element is among its competing phases. In our tests, the formation energies of CoSb, Co₂P, Zr₂Co, HfCo₂, FeGe, FeSi and Cr₃Si lay about 0.1 to 0.2 eV per atom above measured ones, but those of Pt's alloys with Cr or Fe (CrPt₃, FePt, FePt₃ and Fe₃Pt) lay about as far below.", "r²SCAN can give a metal moments that are too large, or that the real one lacks, and can choose the wrong order.", "r²SCAN's large moments on Cr made several metals' volumes over 5% too large in our tests."], "values": {"formation_energy_eV_per_atom": -0.368, "energy_above_hull_meV_per_atom": 1, "cohesive_energy_eV_per_atom": 5.87, "band_gap_eV": 0.0, "states_at_fermi_level_per_eV_per_atom": 0.62, "unenhanced_sommerfeld_coefficient_mJ_per_K2_per_mol_of_atoms": 1.45, "density_g_per_cm3": 14.9, "volume_Å3_per_atom": 13.59, "magnetic_order": "antiferromagnetic", "kind_of_order_is_decided_in_this_method": true, "net_moment_μB_per_formula_unit": 0.0, "formation_energy_with_spin_orbit_eV_per_atom": -0.368, "band_gap_with_spin_orbit_eV": 0.0, "states_at_fermi_level_with_spin_orbit_per_eV_per_atom": 0.64, "dimensions_of_bonding": 3, "is_polar": false, "nearest_neighbours_Å": {"Cr–Ir": 2.64, "V–Ir": 2.64}, "neighbours": {"V": "8 Ir (4 at 2.64 and 4 at 2.65 Å) and 4 Cr at 2.76 Å [cuboctahedron]", "Cr": "8 Ir (4 at 2.64, 2 at 2.65 and 2 at 2.67 Å), 2 Cr at 2.71 Å and 2 V at 2.76 Å [cuboctahedron]", "Ir1": "4 V at 2.64 Å, 4 Cr at 2.67 Å and 4 Ir at 2.73 Å [cuboctahedron]", "Ir2": "6 Cr (4 at 2.64 and 2 at 2.65 Å), 2 V at 2.65 Å and 4 Ir (2 at 2.73 and 2 at 2.76 Å) [cuboctahedron]"}, "shortest_distances_of_other_pairs_Å": {"V–V": 3.62}, "lowest_mixture_of_other_formulas": [{"formula": "VIr3", "space_group": "P6_3/mmc", "share_of_atoms": 0.667, "formation_energy_eV_per_atom": -0.554, "structure_is_from": "the Materials Project"}, {"formula": "Cr", "share_of_atoms": 0.333}], "energy_above_that_mixture_meV_per_atom": 1}, "structure": {"cell": {"a": 3.857, "b": 11.683, "c": 3.619}, "sites": [["V", "2a", 0, 0, 0], ["Cr", "4i", 0, 0.3316, 0], ["Ir", "2c", 0.5, 0, 0.5], ["Ir", "4j", 0, 0.1656, 0.5]], "relaxed_in": "r²SCAN", "before_relaxation": {"source": "a calculated one from the Alexandria database", "space_group": "Cmmm", "cell": {"a": 3.807, "b": 11.456, "c": 3.698}, "sites": [["V", "2a", 0, 0, 0], ["Cr", "4i", 0, 0.3257, 0], ["Ir", "2c", 0.5, 0, 0.5], ["Ir", "4j", 0, 0.1679, 0.5]]}}, "notes_on_the_results": {"notes": ["The VIr₃ in the mixture lies 19 meV per atom below a measured form, which is in space group Pm-3m (COD 1538096)."]}, "run_times": {"relaxation_and_ground_state": ["The learned potential PET-OMat, first guess at the structure, which DFT may not use (6 atoms): 9 s on 4 vCPUs (AMD EPYC).", "r²SCAN single point (6 atoms, 120 k-points, spin-polarised): 89 s on 4 vCPUs (AMD EPYC).", "r²SCAN relaxation, 4 runs (6 atoms, spin-polarised): from 18 s (1,080 k-points, 4 steps) to 31 s (480 k-points, 10 steps) on 16 vCPUs (AMD EPYC), summing to 93 s.", "r²SCAN relaxation (6 atoms, 448 k-points, 6 steps): 20 s on 4 vCPUs (AMD EPYC).", "r²SCAN single point, 8 runs (6 atoms): from 11 s (576 k-points, light settings) to 48 s (1,080 k-points, spin-polarised) on 4 vCPUs (AMD EPYC), summing to 3.2 min.", "r²SCAN single point, 11 runs (spin-polarised, light settings): from 9 s (12 atoms, 288 k-points) to 26 s (24 atoms, 160 k-points) on 16 vCPUs (AMD EPYC), summing to 2.7 min.", "r²SCAN single point with band energies (6 atoms, 1,080 k-points, bands at 415 k-points, spin-polarised): 37 s on 16 vCPUs (Intel Xeon).", "r²SCAN single point with density of states (6 atoms, 256 k-points, 2,048-point k-mesh for the density of states, spin-polarised): 16 s on 16 vCPUs (AMD EPYC).", "r²SCAN+SOC single point with density of states (6 atoms, 256 k-points, 2,048-point k-mesh for the density of states): 39 s on 16 vCPUs (AMD EPYC).", "Together these used 1.9 vCPU-hours."]}}